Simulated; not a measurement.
{"formula": "Pd6Ga2Al", "space_group": "P4_2/mnm", "property": "electric field gradients and quadrupole couplings", "method": {"name": "r²SCAN", "program": "our DFT code", "known_error": "In our tests on 74 crystals, 83 quadrupole couplings of various elements lay typically 10% from the measured ones, and within 25% four times in five, though small ones can be far off."}, "notes": ["The gradients are for atoms at rest. Vzz is the tensor's principal value of largest size. A coupling is the size of eQVzz/h, for the isotope's tabulated quadrupole moment Q (Stone, IAEA, INDC(NDS)-0833, 2021). A site's number counts its element's sites in the structure's order."], "caution": "Some of these results are doubtful; see the notes after them.", "values": {"sites": {"Pd1": {"Vzz_1e21_V_per_m2": 2.18, "asymmetry": 0.97, "isotope": "105Pd", "quadrupole_coupling_size_MHz": 34.8, "highest_NQR_line_MHz": 9.24}, "Pd2": {"Vzz_1e21_V_per_m2": 2.88, "asymmetry": 0.3, "isotope": "105Pd", "quadrupole_coupling_size_MHz": 46.0, "highest_NQR_line_MHz": 13.6}, "Ga": {"Vzz_1e21_V_per_m2": -2.48, "asymmetry": 0.29, "isotope": "69Ga", "quadrupole_coupling_size_MHz": 10.2, "highest_NQR_line_MHz": 5.19}, "Al": {"Vzz_1e21_V_per_m2": 1.12, "asymmetry": 0.08, "Vzz_axis": "at right angles to c", "isotope": "27Al", "quadrupole_coupling_size_MHz": 3.97, "highest_NQR_line_MHz": 1.19}}}, "structure": {"cell": {"a": 7.962, "c": 4.103}, "sites": [["Pd", "4f", 0.3726, 0.3726, 0], ["Pd", "8i", 0.0249, 0.3197, 0], ["Ga", "4g", 0.2999, 0.7001, 0], ["Al", "2a", 0, 0, 0]], "relaxed_in": "r²SCAN", "starting_structure": "a calculated one from the Alexandria database"}, "ground_state": {"method": "r²SCAN", "program": "our DFT code", "energy_above_hull_meV_per_atom": 44, "magnetic_order": "none"}, "notes_on_the_results": {"notes": ["Among the atoms of Al, Vzz lies along 2 different directions.", "By Löwdin's projections, Al's p orbital along the axis of Vzz holds 0.65 electrons, and the two across it 0.70 each on average. These counts move charge from anions to cations, so they compare only between sites with like neighbours, and to about 0.03 electron. In our tests an imbalance of under 0.2 electron followed the gradient poorly.", "The gradient at Pd1 and Pd2 is what is left of large parts that cancel. In our repeats of gradients over 0.3 × 10²¹ V/m² that passed our other checks, our DFT code's and VASP's sizes differed by over a quarter at 3 of 36 sites of Pd and 12 of 55 of Pt.", "At Pd1, Pd2 and Ga, a coarser mesh of k-points may change the gradient by up to a quarter, or by 0.04 × 10²¹ V/m² where it is small.", "Where the asymmetry is near 1, Vzz's sign and axis say little."]}, "run_times": {"this_property": ["Our DFT code, r²SCAN single point with electric field gradients (18 atoms, 704 k-points): 16 s on 16 vCPUs (Intel Xeon).", "Our DFT code, r²SCAN single point with electric field gradients (18 atoms, 350 k-points): 25 s on 4 vCPUs (AMD EPYC).", "Our DFT code, r²SCAN single point (18 atoms, 350 k-points): 35 s on 4 vCPUs (AMD EPYC).", "Together these used 8.3 vCPU-minutes."]}}